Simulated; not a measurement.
{"formula": "Co6O5F7", "space_group": "P1", "property": "electric field gradients and quadrupole couplings", "method": {"name": "r²SCAN+U (U = 2.3 eV on Co)", "program": "dft", "known_error": "In our tests on 74 crystals, none a known magnet or with a U, 83 quadrupole couplings lay typically 10% from the measured ones, but small ones can be far off, and in four salts with nearly degenerate d orbitals Fe's Mössbauer splittings were mostly 1.6 to 3 times too large."}, "notes": ["The gradients are for atoms at rest. Vzz is the tensor's principal value of largest size. A coupling is the size of eQVzz/h, for the isotope's tabulated quadrupole moment Q (Stone, IAEA, INDC(NDS)-0833, 2021). A site's number counts its element's sites in the structure's order.", "The gradients are those of the magnetic state, whose order, uneven filling of the orbitals or slight distortion can give a site a gradient or an asymmetry that the structure's symmetry forbids. Where it makes a site's atoms differ, the largest is given. An NQR line leaves out the hyperfine field of that order, which would split it.", "The remaining notes are on the crystal's structure and ground state.", "In our tests on five chlorides and bromides, the gap in r²SCAN with a U was up to 1.5 eV too narrow. We have tested no fluoride, whose gap may be several eV too narrow.", "r²SCAN+U can choose the wrong magnetic order, or give one to a crystal that really has none."], "caution": "Some of these results are doubtful; see the notes after them.", "structure": {"cell": {"a": 5.461, "b": 5.549, "c": 6.921, "alpha": 74.85, "beta": 73.85, "gamma": 71.9}, "sites": [["Co", "1a", 0, 0, 0], ["Co", "1a", 0.0194, -0.0139, 0.5099], ["Co", "1a", 0.3452, 0.3079, 0.6684], ["Co", "1a", 0.3737, 0.3004, 0.1727], ["Co", "1a", 0.6938, 0.6782, 0.3418], ["Co", "1a", 0.6977, 0.5971, 0.8181], ["O", "1a", 0.2639, 0.2135, 0.4644], ["O", "1a", 0.4526, 0.3922, 0.8747], ["O", "1a", 0.6628, 0.0164, 0.1656], ["O", "1a", 0.7939, 0.7439, 0.5377], ["O", "1a", 0.9989, 0.325, 0.8286], ["F", "1a", 0.0698, 0.607, 0.1677], ["F", "1a", 0.1309, 0.0667, 0.1991], ["F", "1a", 0.3279, 0.6797, 0.4973], ["F", "1a", 0.3933, 0.9169, 0.8424], ["F", "1a", 0.6088, 0.5471, 0.1368], ["F", "1a", 0.7053, 0.2911, 0.5046], ["F", "1a", 0.9262, 0.8489, 0.8141]], "relaxed_in": "r²SCAN+U (U = 2.3 eV on Co)", "starting_structure": "a calculated one from the Materials Project"}, "values": {"sites": {"Co1": {"Vzz_1e21_V_per_m2": 18.1, "asymmetry": 0.28, "Vzz_axis": "towards a neighbouring F", "isotope": "59Co", "quadrupole_coupling_size_MHz": 184, "highest_NQR_line_MHz": 39.1}, "Co2": {"Vzz_1e21_V_per_m2": -11.4, "asymmetry": 0.11, "Vzz_axis": "at 89° to its shortest bond (to F)", "isotope": "59Co", "quadrupole_coupling_size_MHz": 116, "highest_NQR_line_MHz": 24.8}, "Co3": {"Vzz_1e21_V_per_m2": -10.2, "asymmetry": 0.19, "Vzz_axis": "at 90° to its shortest bond (to O)", "isotope": "59Co", "quadrupole_coupling_size_MHz": 104, "highest_NQR_line_MHz": 22.1}, "Co4": {"Vzz_1e21_V_per_m2": -17.5, "asymmetry": 0.12, "Vzz_axis": "at 89° to its shortest bond (to O)", "isotope": "59Co", "quadrupole_coupling_size_MHz": 178, "highest_NQR_line_MHz": 38.1}, "Co5": {"Vzz_1e21_V_per_m2": 8.83, "asymmetry": 0.72, "Vzz_axis": "towards a neighbouring O", "isotope": "59Co", "quadrupole_coupling_size_MHz": 89.7, "highest_NQR_line_MHz": 18.1}, "Co6": {"Vzz_1e21_V_per_m2": 14.9, "asymmetry": 0.18, "Vzz_axis": "along its bonds to F and O", "isotope": "59Co", "quadrupole_coupling_size_MHz": 151, "highest_NQR_line_MHz": 32.2}, "O1": {"Vzz_1e21_V_per_m2": -10.2, "asymmetry": 0.77, "isotope": "17O", "quadrupole_coupling_size_MHz": 6.34, "highest_NQR_line_MHz": 1.74}, "O2": {"Vzz_1e21_V_per_m2": -7.58, "asymmetry": 0.6, "isotope": "17O", "quadrupole_coupling_size_MHz": 4.69, "highest_NQR_line_MHz": 1.33}, "O3": {"Vzz_1e21_V_per_m2": 5.68, "asymmetry": 0.34, "isotope": "17O", "quadrupole_coupling_size_MHz": 3.52, "highest_NQR_line_MHz": 1.03}, "O4": {"Vzz_1e21_V_per_m2": -4.17, "asymmetry": 0.71, "isotope": "17O", "quadrupole_coupling_size_MHz": 2.58, "highest_NQR_line_MHz": 0.716}, "O5": {"Vzz_1e21_V_per_m2": -6.52, "asymmetry": 0.42, "isotope": "17O", "quadrupole_coupling_size_MHz": 4.04, "highest_NQR_line_MHz": 1.17}, "F1": {"Vzz_1e21_V_per_m2": 9.83, "asymmetry": 0.83}, "F2": {"Vzz_1e21_V_per_m2": -8.33, "asymmetry": 0.88}, "F3": {"Vzz_1e21_V_per_m2": -7.88, "asymmetry": 0.3}, "F4": {"Vzz_1e21_V_per_m2": 8.47, "asymmetry": 0.95}, "F5": {"Vzz_1e21_V_per_m2": -8.1, "asymmetry": 0.96}, "F6": {"Vzz_1e21_V_per_m2": -9.4, "asymmetry": 0.51}, "F7": {"Vzz_1e21_V_per_m2": -8.3, "asymmetry": 0.69}}}, "ground_state": {"method": "r²SCAN+U", "program": "dft", "energy_above_hull_meV_per_atom": 134, "magnetic_order": "ferrimagnetic", "kind_of_order_is_decided_in_this_method": false}, "notes_on_the_results": {"notes": ["By Löwdin's projections, Co1's d orbitals hold 6.87 electrons, and dxy + dx²−y² − (dxz + dyz)/2 − dz² is +0.65, with z along the axis of Vzz; Co4's d orbitals hold 7.09 electrons, and dxy + dx²−y² − (dxz + dyz)/2 − dz² is −0.72, with z along the axis of Vzz; Co6's d orbitals hold 6.87 electrons, and dxy + dx²−y² − (dxz + dyz)/2 − dz² is +0.58, with z along the axis of Vzz. These counts move charge from anions to cations, so they compare only between sites with like neighbours, and to about 0.03 electron. A positive imbalance makes Vzz more positive, but uneven p orbitals, which aren't counted, often outweigh it.", "Where the asymmetry is near 1, Vzz's sign and axis say little.", "The remaining notes are on the crystal's structure and ground state.", "Another structure of this formula, one from the Materials Project in space group P1 too but with its atoms arranged differently, lies 19 meV per atom below the crystal.", "The electrons with a U may settle in several states, and this is the lowest that a search found in this cell."]}, "run_times": {"this_property": ["r²SCAN+U single point with electric field gradients (18 atoms, 224 k-points, spin-polarised): 4.4 min on 16 vCPUs (Intel Xeon).", "r²SCAN+U single point (18 atoms, 224 k-points, spin-polarised): 3.3 min on 16 vCPUs (Intel Xeon).", "Together these used 2.1 vCPU-hours."]}}